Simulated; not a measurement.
{"formula": "Rb2BaOsO6", "space_group": "R-3", "property": "relaxed structure and formation energy", "method": {"name": "r²SCAN", "program": "dft", "known_error": "On oxides and halides in our tests, it missed measured formation enthalpies by 0.07 eV per atom and volumes by 1% on average. Its competing phases and elements may have used any of our builds. Put on one zero, their energies agreed within 0.13 meV per atom in nine of ten, but about one magnetic run in fifty ended in another state."}, "notes": ["A learned potential took the relaxation's first steps, and DFT finished it. No distortion of lower symmetry was looked for, except any that an order of spins or orbitals brings, so the crystal may be unstable against one.", "The values with spin–orbit coupling rest on a further run, with no atom moved. All the others leave it out.", "The hull is built from a list of measured and predicted phases of these elements, in the same method. Most of those were relaxed by a learned potential and then loosely by DFT, which in a few left the potential's cell as it was.", "In our tests the cohesive energies of 22 transition metals missed by 0.4 eV per atom on average, and a compound carries its elements' errors in proportion.", "The formation energy is relative to bcc Rb, bcc Ba, hcp Os and O₂ molecules.", "Our list of phases has no other structure of this formula, so none was compared.", "The gap in r²SCAN is typically 20 to 30% too narrow, by our tests."], "values": {"formation_energy_eV_per_atom": -1.795, "energy_above_hull_meV_per_atom": 4, "cohesive_energy_eV_per_atom": 4.66, "band_gap_eV": 1.34, "gap_is_direct": false, "least_direct_gap_eV": 1.36, "density_g_per_cm3": 5.6, "volume_Å3_per_atom": 17.62, "magnetic_order": "none", "formation_energy_with_spin_orbit_eV_per_atom": -1.794, "band_gap_with_spin_orbit_eV": 1.3, "least_direct_gap_with_spin_orbit_eV": 1.32, "dimensions_of_bonding": 3, "is_polar": false, "nearest_neighbours_Å": {"Os–O": 1.85, "Ba–O": 2.61, "Rb–O": 3.08}, "neighbours": {"Rb": "12 O at 3.08 to 3.26 Å [distorted RbO₁₂ cuboctahedron]", "Ba": "6 O at 2.61 Å [BaO₆ octahedron]", "Os": "6 O at 1.85 Å [OsO₆ octahedron]", "O": "1 Os at 1.85 Å, 1 Ba at 2.61 Å and 4 Rb at 3.08 to 3.26 Å"}, "shortest_distances_of_other_pairs_Å": {"Rb–Os": 3.84, "Rb–Ba": 3.85}, "lowest_mixture_of_other_formulas": [{"formula": "Rb4OsO6", "space_group": "R-3c", "share_of_atoms": 0.55, "formation_energy_eV_per_atom": -1.534, "structure_is_from": "Alexandria"}, {"formula": "Ba2OsO6", "space_group": "P-3m1", "share_of_atoms": 0.45, "formation_energy_eV_per_atom": -2.123, "structure_is_from": "our own calculations"}], "energy_above_that_mixture_meV_per_atom": 4}, "structure": {"cell": {"a": 6.298, "c": 15.392}, "sites": [["Rb", "6c", 0, 0, 0.2502], ["Ba", "3a", 0, 0, 0], ["Os", "3b", 0, 0, 0.5], ["O", "18f", 0.0571, 0.5142, 0.236]], "relaxed_in": "r²SCAN", "before_relaxation": {"source": "a calculated one from the Alexandria database", "space_group": "R-3", "cell": {"a": 6.396, "c": 15.574}, "sites": [["Rb", "6c", 0, 0, 0.2508], ["Ba", "3a", 0, 0, 0], ["Os", "3b", 0, 0, 0.5], ["O", "18f", 0.0578, 0.506, 0.2363]]}}, "notes_on_the_results": {"notes": ["Through its 6 O, Ba shares corners with 6 Os. Through its 6 O, Os shares corners with 6 Ba. That count leaves out Rb.", "The relaxed crystal is itself among the listed phases, one from Alexandria.", "No moments survive from a start with parallel spins.", "The band gap is indirect, from Γ to the zone-boundary point k = (0, 0.5, 1). The least direct gap lies at the zone-boundary point k = (0, 0.5, 1). Here k is in the reciprocal axes of the conventional cell."]}, "run_times": {"relaxation_and_ground_state": ["The learned potential PET-MAD, first guess at the structure, which DFT may not use (10 atoms): 12 s on 4 vCPUs (AMD EPYC).", "r²SCAN single point, 2 runs (10 atoms): 6 s (50 k-points) and 8 s (4×4×4 k-mesh, spin-polarised) on 4 vCPUs (Intel Xeon).", "r²SCAN relaxation (10 atoms, 4×4×4 k-mesh, 7 steps): 15 s on 4 vCPUs (Intel Xeon).", "r²SCAN relaxation (10 atoms, 6×6×6 k-mesh, 2 steps): 12 s on 16 vCPUs (Intel Xeon).", "r²SCAN single point with band energies, 3 runs (10 atoms, 4×4×4 k-mesh): from 7 s (bands at 26 k-points) to 13 s (bands at 80 k-points) on 4 vCPUs (Intel Xeon), summing to 28 s.", "r²SCAN+SOC single point with band energies (10 atoms, 50 k-points, bands at 10 k-points): 6 s on 16 vCPUs (Intel Xeon).", "Together these used 9.4 vCPU-minutes."]}}